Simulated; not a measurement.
{"series": "Reduction of Ru(IV) with n × fluoride, at a net charge of 0, to Ru(III), with no proton", "what_changes": "the number of ligands, n", "about": "These values are gathered from the members' own records, and the series may have further members that aren't given here. A pair of members is compared in the methods that have both. The methods disagree on it if two put it in opposite orders, each by more than any stated margin, and it's otherwise too close to tell if one is within that margin. Signs are counted likewise. A percentage is null where the mean size is within the margin. Agreement between methods doesn't show that they're right.", "quantities": [{"quantity": "standard potential against the hydrogen electrode, in V, with 12 outer waters", "methods_and_checks": ["Single points in def2-TZVPD and SMD water, with any CCSD(T) in a local approximation (DLPNO) and near its basis limit, on B3LYP-D4's structures and vibrations of the lowest forms that a learned potential proposed, at 25 °C. Any CCSD(T) has ωB97M-V's outer waters. All methods share their arrangements, which scatter by about 6 kJ/mol a solute, so small differences between members may be chance. Against 76 potentials that were measured, or follow from measured constants, ωB97M-V's values with 12 outer waters were 0.20 V off on average (34% of their mean size), with a mean error of +0.12. The other methods' average misses were: PBE0-D3(BJ) 0.19, r²SCAN-D4 0.31, CCSD(T) 0.08 (on 12). Between like-charged cases that differ only in the ion or the ligand, the 104 changes were off by 35% of their measured mean size, and 96% of the 83 of 0.2 V or more had the right sign. Within one oxidation state, the 46 changes were off by 14% of their measured mean size, and 100% of the 35 of 0.2 V or more had the right sign. The check of ωB97M-V, whose marks were 0.3 V, 50% and 85%, was passed."], "members": [{"member": "n = 1", "note": "[RuF(OH)₃(H₂O)₂] + e⁻ ⇌ [RuF(OH)₃(H₂O)₂]⁻.", "ωB97M-V": 0.49, "PBE0-D3(BJ)": 0.27, "r²SCAN-D4": -0.1}, {"member": "n = 2", "note": "[RuF₂(OH)₂(H₂O)₂] + e⁻ ⇌ [RuF₂(OH)₂(H₂O)₂]⁻.", "ωB97M-V": 0.69, "PBE0-D3(BJ)": 0.41, "r²SCAN-D4": 0.01}, {"member": "n = 3", "note": "[RuF₃(OH)(H₂O)₂] + e⁻ ⇌ [RuF₃(OH)(H₂O)₂]⁻.", "ωB97M-V": 0.88, "PBE0-D3(BJ)": 0.56, "r²SCAN-D4": 0.16}, {"member": "n = 4", "note": "[RuF₄(H₂O)₂] + e⁻ ⇌ [RuF₄(H₂O)₂]⁻.", "ωB97M-V": 1.14, "PBE0-D3(BJ)": 0.79, "r²SCAN-D4": 0.36}], "agreement": {"margin": 0.05, "all methods": {"on_each_member's_sign": {"agree": 2, "disagree": 1, "too_close_to_tell": 1}, "on_each_pair's_order": {"agree": 6, "disagree": 0}}, "PBE0-D3(BJ) against ωB97M-V": {"on_each_member's_sign": {"agree": 4, "disagree": 0}, "on_each_pair's_order": {"agree": 6, "disagree": 0}, "mean_difference": -0.292, "mean_absolute_difference_as_percent_of_the_mean_size": 36.6, "mean_absolute_difference_in_changes_between_members_as_percent_of_their_mean_size": 20.1}, "r²SCAN-D4 against ωB97M-V": {"on_each_member's_sign": {"agree": 2, "disagree": 1, "too_close_to_tell": 1}, "on_each_pair's_order": {"agree": 6, "disagree": 0}, "mean_difference": -0.692, "mean_absolute_difference_as_percent_of_the_mean_size": 86.6, "mean_absolute_difference_in_changes_between_members_as_percent_of_their_mean_size": 28.5}}}, {"quantity": "standard potential against the hydrogen electrode, in V, with no outer waters", "methods_and_checks": ["Single points in def2-TZVPD and SMD water, with any CCSD(T) in a local approximation (DLPNO) and near its basis limit, on B3LYP-D4's structures and vibrations of the lowest forms that a learned potential proposed, at 25 °C. Each species' form was chosen by ωB97M-V, allowing for outer waters, and so needn't be its lowest without them, or in another method. Against 76 potentials that were measured, or follow from measured constants, ωB97M-V's values with no outer waters were 0.47 V off on average (83% of their mean size), with a mean error of +0.43. The other methods' average misses were: PBE0-D3(BJ) 0.36, r²SCAN-D4 0.27, LC-ωPBE-D3(BJ) 0.44, CCSD(T) 0.29 (on 12). Between like-charged cases that differ only in the ion or the ligand, the 104 changes were off by 29% of their measured mean size, and 99% of the 83 of 0.2 V or more had the right sign. Within one oxidation state, the 46 changes were off by 18% of their measured mean size, and 100% of the 35 of 0.2 V or more had the right sign. The check of ωB97M-V, whose marks were 0.3 V, 50% and 85%, was missed."], "members": [{"member": "n = 1", "note": "[RuF(OH)₃(H₂O)₂] + e⁻ ⇌ [RuF(OH)₃(H₂O)₂]⁻.", "ωB97M-V": 0.17, "PBE0-D3(BJ)": -0.3, "r²SCAN-D4": -0.67, "LC-ωPBE-D3(BJ)": -0.1}, {"member": "n = 2", "note": "[RuF₂(OH)₂(H₂O)₂] + e⁻ ⇌ [RuF₂(OH)₂(H₂O)₂]⁻.", "ωB97M-V": 0.34, "PBE0-D3(BJ)": -0.17, "r²SCAN-D4": -0.54, "LC-ωPBE-D3(BJ)": 0.05}, {"member": "n = 3", "note": "[RuF₃(OH)(H₂O)₂] + e⁻ ⇌ [RuF₃(OH)(H₂O)₂]⁻.", "ωB97M-V": 0.65, "PBE0-D3(BJ)": 0.16, "r²SCAN-D4": -0.23, "LC-ωPBE-D3(BJ)": 0.36}, {"member": "n = 4", "note": "[RuF₄(H₂O)₂] + e⁻ ⇌ [RuF₄(H₂O)₂]⁻.", "ωB97M-V": 0.95, "PBE0-D3(BJ)": 0.46, "r²SCAN-D4": 0.06, "LC-ωPBE-D3(BJ)": 0.65}], "agreement": {"margin": 0.05, "all methods": {"on_each_member's_sign": {"agree": 1, "disagree": 3}, "on_each_pair's_order": {"agree": 6, "disagree": 0}}, "PBE0-D3(BJ) against ωB97M-V": {"on_each_member's_sign": {"agree": 2, "disagree": 2}, "on_each_pair's_order": {"agree": 6, "disagree": 0}, "mean_difference": -0.49, "mean_absolute_difference_as_percent_of_the_mean_size": 92.9, "mean_absolute_difference_in_changes_between_members_as_percent_of_their_mean_size": 4.5}, "r²SCAN-D4 against ωB97M-V": {"on_each_member's_sign": {"agree": 1, "disagree": 3}, "on_each_pair's_order": {"agree": 6, "disagree": 0}, "mean_difference": -0.873, "mean_absolute_difference_as_percent_of_the_mean_size": 165.4, "mean_absolute_difference_in_changes_between_members_as_percent_of_their_mean_size": 5.7}, "LC-ωPBE-D3(BJ) against ωB97M-V": {"on_each_member's_sign": {"agree": 2, "disagree": 1, "too_close_to_tell": 1}, "on_each_pair's_order": {"agree": 6, "disagree": 0}, "mean_difference": -0.287, "mean_absolute_difference_as_percent_of_the_mean_size": 54.5, "mean_absolute_difference_in_changes_between_members_as_percent_of_their_mean_size": 3.4}}}]}